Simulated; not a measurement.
{"formula": "YCu2Si2", "space_group": "P4/nmm", "property": "electric field gradients and quadrupole couplings", "method": {"name": "r²SCAN", "program": "dft", "known_error": "In our tests on 74 crystals, 83 quadrupole couplings of various elements lay typically 10% from the measured ones, and within 25% four times in five, though small ones can be far off."}, "notes": ["The gradients are for atoms at rest. Vzz is the tensor's principal value of largest size. A coupling is the size of eQVzz/h, for the isotope's tabulated quadrupole moment Q (Stone, IAEA, INDC(NDS)-0833, 2021). A site's number counts its element's sites in the structure's order."], "caution": "Some of these results are doubtful; see the notes after them.", "structure": {"origin_choice": 2, "cell": {"a": 3.979, "c": 9.851}, "sites": [["Y", "2c", 0.25, 0.25, 0.2474], ["Cu", "2a", 0.75, 0.25, 0], ["Cu", "2c", 0.25, 0.25, 0.632], ["Si", "2b", 0.75, 0.25, 0.5], ["Si", "2c", 0.25, 0.25, 0.8685]], "relaxed_in": "r²SCAN", "starting_structure": "a calculated one from the Alexandria database"}, "values": {"sites": {"Y": {"Vzz_1e21_V_per_m2": 3.31, "asymmetry": 0.0}, "Cu1": {"Vzz_1e21_V_per_m2": -0.88, "asymmetry": 0.0, "Vzz_axis": "along c", "isotope": "63Cu", "quadrupole_coupling_size_MHz": 4.71, "highest_NQR_line_MHz": 2.35}, "Cu2": {"Vzz_1e21_V_per_m2": -0.74, "asymmetry": 0.0, "Vzz_axis": "along c (towards a neighbouring Si)", "isotope": "63Cu", "quadrupole_coupling_size_MHz": 3.93, "highest_NQR_line_MHz": 1.97}, "Si1": {"Vzz_1e21_V_per_m2": -4.49, "asymmetry": 0.0}, "Si2": {"Vzz_1e21_V_per_m2": 0.18, "asymmetry": 0.0}}}, "ground_state": {"method": "r²SCAN", "program": "dft", "energy_above_hull_meV_per_atom": 74, "magnetic_order": "none"}, "notes_on_the_results": {"notes": ["By Löwdin's projections, Cu1's d orbitals hold 9.68 electrons, and dxy + dx²−y² − (dxz + dyz)/2 − dz² is +0.02, with z along the axis of Vzz; Cu2's d orbitals hold 9.65 electrons, and dxy + dx²−y² − (dxz + dyz)/2 − dz² is +0.01, with z along the axis of Vzz. These counts move charge from anions to cations, so they compare only between sites with like neighbours, and to about 0.03 electron. A positive imbalance makes Vzz more positive, but uneven p orbitals, which aren't counted, often outweigh it.", "At Y, Si1 and Si2, a coarser mesh of k-points may change the gradient by up to a quarter, or by 0.04 × 10²¹ V/m² where it is small.", "The remaining notes are on the crystal's structure and ground state.", "The crystal lies 74 meV per atom above another structure of this formula, one from the Materials Project in space group I4/mmm."]}, "run_times": {"this_property": ["r²SCAN single point with electric field gradients, 2 runs (10 atoms): 8 s (1,280 k-points) and 18 s (2,560 k-points) on 16 vCPUs.", "r²SCAN single point (10 atoms, 588 k-points): 41 s on 4 vCPUs (Intel Xeon).", "Together these used 9.7 vCPU-minutes."]}}